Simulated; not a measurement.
{"formula": "SiAs4Te7", "space_group": "P-3m1", "property": "Seebeck coefficient against doping and temperature", "of": {"carriers": "holes"}, "method": {"name": "Boltzmann equation at a constant relaxation time, on HSE06's bands with spin–orbit coupling, as our own script fitted them to its levels and r²SCAN's", "program": "The DFT code and BoltzTraP2 26.3.1", "known_error": "In our tests on five undoped semimetals at 300 K, it had the wrong sign in two, and missed the measured coefficients by 8 to 79 μV/K, while it gave another, Fe₂VAl, a false gap of about 1 eV. In later tests with the DFT code on ScAs and WSi₂, whose bands overlap by over 1 eV, it had the right signs, and missed their small coefficients by up to 7 μV/K. In our tests on 16 doped crystals with gaps under 1 eV in r²SCAN, it missed 66 measured coefficients by 20 μV/K in the median, and nine in ten by under 70. Our checks add no k-points between the lines that a note describes, so a value can occasionally be off by several times what they show, above all where many bands cross near an edge, as in a supercell."}, "notes": ["The undoped values hang on the gap, and the coefficient above all on the assumption that electrons and holes have the same relaxation time.", "Each mass is that of one parabolic band with as many holes and the same conductivity or Seebeck coefficient. Those are of the holes alone, and count the undoped crystal's own among them.", "The values without an axis are for grains of all orientations side by side.", "While one sign of carrier conducts, the coefficient depends on how the relaxation time changes with energy, and not on its length. The second set of values has scattering in proportion to the density of states, which in doped crystals missed measurements by more, nearly always falling short, and sometimes had the wrong sign.", "The highest power factor is sought among the dopings of 10¹⁷ to 10²¹ per cm³ that give the coefficient the carriers' own sign, and leave the Fermi level within 0.5 eV of the gap.", "Doping only moves the Fermi level in the static crystal's bands, which is crude at 10²¹ per cm³. Phonon drag and polarons are left out, and whether the crystal can be so doped or so heated isn't calculated.", "The remaining notes are on the crystal's structure and ground state.", "With spin–orbit coupling a gap in r²SCAN+rVV10 is usually too narrow, so it needn't be nearer the real one than the gap without."], "caution": "Some of these results are doubtful; see the notes after them.", "values": {"net_doping_per_cm3": [1e+18, 1e+19, 1e+20, 1e+21], "seebeck_coefficient_microvolt_per_K": {"300 K": [346, 358, 178, 6], "600 K": [-40, 64, 214, 29], "900 K": [null, null, 104, 54]}, "seebeck_coefficient_with_scattering_by_density_of_states_microvolt_per_K": {"300 K": [-201, 227, 105, 45], "600 K": [-138, -128, 102, 57], "900 K": [-97, -93, -25, 59]}, "seebeck_coefficient_by_axis_microvolt_per_K": {"a": {"300 K": [290, 363, 184, 11], "600 K": [-76, 26, 216, 36], "900 K": [-85, -67, 91, 60]}, "c": {"300 K": [498, 348, 165, -10], "600 K": [135, 214, 210, 5], "900 K": [null, null, 150, 32]}}, "conductivity_over_relaxation_time_1e18_per_ohm_m_s": {"300 K": [0.16, 1.1, 9.5, 42], "600 K": [2.1, 2.1, 6.6, 35], "900 K": [6.4, 6.3, 7.4, 30]}, "conductivity_over_relaxation_time_by_axis_1e18_per_ohm_m_s": {"a": {"300 K": [0.18, 1.1, 9.9, 47], "600 K": [2.6, 2.5, 7.2, 40], "900 K": [8.0, 7.8, 8.6, 35]}, "c": {"300 K": [0.13, 1.0, 8.8, 30], "600 K": [1.1, 1.3, 5.5, 24], "900 K": [3.4, 3.5, 5.1, 20]}}, "undoped_seebeck_coefficient_microvolt_per_K": {"300 K": -9, "600 K": -51, "900 K": null}, "undoped_seebeck_coefficient_with_scattering_by_density_of_states_microvolt_per_K": {"300 K": -267, "600 K": -138, "900 K": -97}, "undoped_seebeck_coefficient_by_axis_microvolt_per_K": {"a": {"300 K": -87, "600 K": -86, "900 K": -87}, "c": {"300 K": 428, "600 K": null, "900 K": null}}, "undoped_conductivity_over_relaxation_time_1e18_per_ohm_m_s": {"300 K": 0.13, "600 K": 2.1, "900 K": 6.5}, "undoped_conductivity_over_relaxation_time_by_axis_1e18_per_ohm_m_s": {"a": {"300 K": 0.16, "600 K": 2.6, "900 K": 8.0}, "c": {"300 K": 0.058, "600 K": 1.1, "900 K": 3.4}}, "undoped_carriers_of_each_sign_per_cm3": {"300 K": 4.6e+17, "600 K": 1.2e+19, "900 K": 4.8e+19}, "fermi_level_below_the_valence_band_top_eV": {"300 K": [-0.1, -0.04, 0.03, 0.16], "600 K": [-0.14, -0.12, -0.03, 0.16], "900 K": [-0.15, -0.15, -0.08, 0.16]}, "conductivity_mass_in_electron_masses": {"300 K": [0.25, 0.26, 0.3, 0.68], "600 K": [0.41, 0.42, 0.44, 0.81], "900 K": [0.56, 0.56, 0.58, 0.94]}, "seebeck_mass_in_electron_masses": {"300 K": [1.6, 1.7, 1.7, 0.21], "600 K": [1.4, 1.4, 1.4, 0.48], "900 K": [null, null, 1.1, 0.63]}, "highest_power_factor_over_relaxation_time_1e10_W_per_m_K2_s": {"300 K": 30, "600 K": 34, "900 K": null}, "doping_at_that_power_factor_per_cm3": {"300 K": 1e+20, "600 K": 2e+20, "900 K": null}, "seebeck_coefficient_at_that_power_factor_microvolt_per_K": {"300 K": 172, "600 K": 174, "900 K": null}, "gap_of_these_bands_eV": 0.17}, "structure": {"cell": {"a": 4.054, "c": 23.081}, "sites": [["Si", "1a", 0, 0, 0], ["As", "2d", "1/3", "2/3", 0.1527], ["As", "2d", "1/3", "2/3", 0.4203], ["Te", "1b", 0, 0, 0.5], ["Te", "2c", 0, 0, 0.2212], ["Te", "2d", "1/3", "2/3", 0.6486], ["Te", "2d", "1/3", "2/3", 0.9291]], "relaxed_in": "r²SCAN+rVV10", "starting_structure": "a calculated one from the Alexandria database"}, "ground_state": {"method": "r²SCAN+rVV10", "program": "dft", "energy_above_hull_meV_per_atom": 73, "magnetic_order": "none"}, "notes_on_the_results": {"notes": ["The bands are r²SCAN's, corrected by a fit to HSE06's own levels at 46 k-points. Near the edges the fit misses a point that is left out of it by about 10 meV, on average.", "The bands have a gap of 0.17 eV, against a gap of 0.01 eV in r²SCAN with spin–orbit coupling. HSE06 was made self-consistent on a thin k-mesh, which can widen a narrow gap by about 0.05 eV.", "The sums count the calculated bands' states within 1.2 eV of the band edges, with BoltzTraP2's limit on the Fermi function's argument (fd._FD_XMAX) set to 60. For the second set, our script finds the mean squared velocity at each energy in bins of 0.005 meV, on up to eight randomly shifted k-meshes.", "BoltzTraP2 interpolated the bands from 1,685 k-points that symmetry leaves distinct, and misses further points near the edges by about 1 meV. The crystal's lattice planes lie up to 23.1 Å apart, so each k-point near a band edge was put on a line of 16 across the zone, at right angles to those planes. As a check, the sums were repeated with lines of half as many, and with a Fourier series that is smoother from one line to the next, and on a coarser mesh of the interpolated bands, each time with other random shifts. That changes the given tables of Seebeck coefficients and conductivities by 5% or less, with a coefficient's size taken as at least 86 μV/K and at most 500. Any that it changes by over 5%, or doesn't give, is null, as is an axis's coefficient wherever its conductivity is. So is any mass or power factor that rests on one, or itself changes by over 10%, or whose best doping isn't settled.", "The undoped crystal's own electrons and holes change the coefficient by 10 μV/K or more up to 10¹⁸ per cm³ at 300 K, up to 10²⁰ at 600 K and up to 10²⁰ at 900 K, and the second set's often at heavier doping and lower temperature too. Those values, of which some even have their sign reversed, hang on the gap, and on giving electrons and holes the same relaxation time.", "The remaining notes are on the crystal's structure and ground state.", "In r²SCAN+rVV10, a gap as narrow as this crystal's is often half the real one, or less.", "Spin–orbit coupling takes the ground state's density of states at the Fermi level from 0.00 to 0.02 per eV per atom."]}, "run_times": {"this_property": ["r²SCAN single point, 2 runs (12 atoms): 4 s (36 k-points) and 8 s (144 k-points) on 4 vCPUs (AMD EPYC).", "r²SCAN single point with band energies, 4 runs (12 atoms, 144 k-points): from 8 s (bands at 51 k-points) to 22 s (bands at 125 k-points) on 16 vCPUs (AMD EPYC), summing to 65 s.", "r²SCAN single point with band energies, 2 runs (12 atoms, 144 k-points): 10 s (bands at 10 k-points) and 12 s (bands at 19 k-points) on 4 vCPUs (AMD EPYC).", "r²SCAN+SOC single point with band energies, 8 runs (12 atoms, 98 k-points): from 9 s (bands at 4 k-points) to 81 s (bands at 61 k-points) on 16 vCPUs, summing to 4.9 min.", "Gaussian-process model of a hybrid's correction to the bands, 4 runs: 2 s each on 4 vCPUs (AMD EPYC), summing to 8 s.", "HSE06+SOC single point with band energies, 6 runs (12 atoms, 16 k-points, light settings): from 67 s to 2.0 min (both of those: bands at 6 k-points) on 32 vCPUs, summing to 11 min.", "r²SCAN+SOC single point with band energies, 17 runs (12 atoms, 98 k-points): from 39 s to 70 s (both of those: bands at 82 k-points) on 16 vCPUs (Intel Xeon), summing to 15 min.", "BoltzTraP2, band interpolation and Boltzmann transport, 4 runs (12 atoms, 13 bands): from 43 s (849 irreducible k-points) to 2.1 min (1,685 irreducible k-points) on 4 vCPUs (Intel Xeon), summing to 6.2 min.", "Together these used 12 vCPU-hours."]}}